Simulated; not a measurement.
{"formula": "La3CuSi2", "space_group": "Pnma", "property": "orbital make-up of the electronic states", "method": {"name": "r²SCAN, with Löwdin's projections of the states", "program": "our DFT code", "known_error": "In our tests on 61 crystals, our DFT code and VASP agreed within 0.05 eV on a centre and 1 point on a share nine times in ten, but another choice of orbitals often changes a share by 10 to 60% of itself, and typically moves a centre by 0.1 eV, or by 0.3 for an early metal's d and 0.7 for a metal's p."}, "notes": ["Our DFT code projects the states on free atoms' orbitals, made orthogonal by Löwdin's method, and our own script averages over energy, so counts and shares are approximate.", "A shell's centre is the mean energy of the middle 80% of its filled states, over all its element's atoms, and its marks are the means around their 10% and 90% points. Its count includes its share of the bonds, so a formally empty shell has one too.", "Energies are from the Fermi level, and states are counted down to −12 eV, or −17 for La 5d and Si 3p. A shell may have gaps between its marks, so its centre is a mean and needn't be a level. Weight in a distant band can pull a mark far out, and the centre too.", "Densities of states are of both spins, and are converged to about 5%, except beside narrow peaks and in dips. Those at the Fermi level are averaged over about 0.1 eV, so beside a steep edge they take in its tail.", "The rest of the states lies in shells that aren't named, such as most elements' outer s, or in no orbital, as between the atoms. Most metals' empty p shells aren't projected on, so their neighbours' counts and shares take in part of that weight.", "The d shell of La is wide enough to take in part of the neighbours' states, so its weight in the filled states and at the Fermi level can be too high.", "The f shell of La is empty in the free atom, so its count is mixed in from other states, and its weight in the filled states and at the Fermi level depends much on the projection.", "The remaining notes are on the crystal's structure and ground state.", "r²SCAN can give a metal moments that are too large, or that the real one lacks, and can choose the wrong order."], "caution": "The crystal's structure or ground state is in some doubt; see the notes after the results.", "values": {"filled_shells": {"La 5d": {"electrons_per_atom": 2.1, "centre_eV": -1.83, "lower_mark_eV": -5.9, "upper_mark_eV": -0.3}, "La 4f": {"electrons_per_atom": 0.1, "centre_eV": -1.37, "lower_mark_eV": -4.2, "upper_mark_eV": -0.3}, "Cu 3d": {"electrons_per_atom": 9.7, "centre_eV": -3.39, "lower_mark_eV": -3.7, "upper_mark_eV": -2.6}, "Si 3p": {"electrons_per_atom": 3.1, "centre_eV": -1.77, "lower_mark_eV": -3.7, "upper_mark_eV": -0.7}}, "states_at_the_fermi_level_per_eV_per_atom": 0.48, "mean_states_per_eV_per_atom_in_ranges_from_the_fermi_level": {"−1.5 to 0 eV": 0.83, "−0.3 to 0 eV": 0.57, "0 to 0.3 eV": 0.55, "0 to 1.5 eV": 0.77}, "shares_at_the_fermi_level_percent": {"La 5d": 70, "Si 3p": 11, "La 4f": 6, "Cu 3d": 3, "the rest": 11}, "states_at_the_fermi_level_per_eV_per_atom_of_its_element": {"La 5d": 0.67, "La 4f": 0.056, "Cu 3d": 0.075, "Si 3p": 0.15}}, "structure": {"cell": {"a": 12.052, "b": 4.322, "c": 12.142}, "sites": [["La", "4c", 0.0581, 0.25, 0.1241], ["La", "4c", 0.2028, 0.25, 0.8063], ["La", "4c", 0.377, 0.25, 0.0625], ["Cu", "4c", 0.1301, 0.25, 0.3699], ["Si", "4c", 0.3039, 0.25, 0.4906], ["Si", "4c", 0.4662, 0.25, 0.8215]], "relaxed_in": "r²SCAN", "starting_structure": "a calculated one from the Alexandria database"}, "ground_state": {"method": "r²SCAN", "program": "our DFT code", "energy_above_hull_meV_per_atom": 6, "magnetic_order": "ferromagnetic", "kind_of_order_is_decided_in_this_method": false}, "notes_on_the_results": {"notes": ["Within 1.5 eV of the Fermi level the density of states, per eV and atom and averaged over about 0.1 eV, is highest (1.25) at −1.00 eV. It stays above half of that from −2.03 to −0.78 eV, which reaches beyond those 1.5 eV. Within 1.5 eV of the Fermi level it is lowest (0.47) at +0.05 eV.", "The remaining notes are on the crystal's structure and ground state.", "The magnetic order is undecided, since the lowest states are too close to rank with confidence."]}, "run_times": {"this_property": ["Our DFT code, r²SCAN single point with density of states (24 atoms, 72 k-points, 540-point k-mesh for the density of states, spin-polarised): 8.0 min on 16 vCPUs (AMD EPYC)."]}}